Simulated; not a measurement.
{"formula": "BaMg2(PO4)2", "space_group": "R-3", "property": "Seebeck coefficient against doping and temperature", "of": {"carriers": "holes"}, "method": {"name": "Boltzmann equation at a constant relaxation time, on r²SCAN's bands with spin–orbit coupling", "program": "The DFT code and BoltzTraP2 26.3.1", "known_error": "In our only tests with gaps over 1 eV in r²SCAN, on three oxides and TiCoSb, whose gaps reach 2.2 eV, it fell short of all 14 measured coefficients, typically by a third."}, "notes": ["BoltzTraP2 interpolated the bands from 114 k-points that symmetry leaves distinct, and misses further points near the edges by about 1 meV.", "Each mass is that of one parabolic band with as many holes and the same conductivity or Seebeck coefficient.", "The values without an axis are for grains of all orientations side by side.", "While one sign of carrier conducts, the coefficient depends on how the relaxation time changes with energy, and not on its length. The second set of values has scattering in proportion to the density of states, which in doped crystals missed measurements by more, nearly always falling short, and sometimes had the wrong sign.", "Doping only moves the Fermi level in the static crystal's bands, which is crude at 10²¹ per cm³. Phonon drag and polarons are left out, and whether the crystal can be so doped or so heated isn't calculated.", "The remaining notes are on the crystal's structure and ground state.", "The gap in r²SCAN is typically 20 to 30% too narrow, by our tests."], "caution": "Some of these results are doubtful; see the notes after them.", "structure": {"cell": {"a": 4.85, "c": 23.14}, "sites": [["Ba", "3a", 0, 0, 0], ["Mg", "6c", 0, 0, 0.1704], ["P", "6c", 0, 0, 0.4267], ["O", "6c", 0, 0, 0.3613], ["O", "18f", 0.0117, 0.3087, 0.551]], "relaxed_in": "r²SCAN", "starting_structure": "a calculated one from the Open Quantum Materials Database"}, "values": {"net_doping_per_cm3": [1e+18, 1e+19, 1e+20, 1e+21], "seebeck_coefficient_microvolt_per_K": {"300 K": [715, 517, 324, 154], "600 K": [808, 610, 412, 219], "900 K": [845, 647, 449, 251]}, "seebeck_coefficient_with_scattering_by_density_of_states_microvolt_per_K": {"300 K": [604, 407, 220, 83], "600 K": [730, 532, 336, 154], "900 K": [790, 592, 394, 202]}, "seebeck_coefficient_by_axis_microvolt_per_K": {"a": {"300 K": [722, 525, 332, 160], "600 K": [810, 612, 414, 220], "900 K": [843, 645, 446, 248]}, "c": {"300 K": [692, 494, 300, 131], "600 K": [799, 601, 404, 216], "900 K": [853, 655, 457, 263]}}, "conductivity_over_relaxation_time_1e18_per_ohm_m_s": {"300 K": [0.0069, 0.068, 0.67, 6.2], "600 K": [0.0051, 0.051, 0.51, 4.8], "900 K": [0.0038, 0.038, 0.38, 3.6]}, "conductivity_over_relaxation_time_by_axis_1e18_per_ohm_m_s": {"a": {"300 K": [0.0078, 0.078, 0.77, 7.3], "600 K": [0.0061, 0.061, 0.6, 5.7], "900 K": [0.0046, 0.046, 0.45, 4.3]}, "c": {"300 K": [0.005, 0.05, 0.48, 3.9], "600 K": [0.0032, 0.032, 0.32, 2.9], "900 K": [0.0024, 0.024, 0.24, 2.2]}}, "fermi_level_below_the_valence_band_top_eV": {"300 K": [-0.14, -0.08, -0.02, 0.06], "600 K": [-0.36, -0.24, -0.12, 0.01], "900 K": [-0.6, -0.42, -0.24, -0.05]}, "conductivity_mass_in_electron_masses": {"300 K": [4.1, 4.1, 4.2, 4.6], "600 K": [5.5, 5.5, 5.5, 5.9], "900 K": [7.4, 7.4, 7.4, 7.8]}, "seebeck_mass_in_electron_masses": {"300 K": [5.6, 5.6, 5.7, 6.3], "600 K": [5.7, 5.7, 5.7, 5.6], "900 K": [5.1, 5.1, 5.1, 4.9]}, "highest_power_factor_over_relaxation_time_1e10_W_per_m_K2_s": {"300 K": 15, "600 K": 23, "900 K": 23}, "doping_at_that_power_factor_per_cm3": {"300 K": 1e+21, "600 K": 1e+21, "900 K": 1e+21}, "seebeck_coefficient_at_that_power_factor_microvolt_per_K": {"300 K": 154, "600 K": 219, "900 K": 251}, "gap_of_these_bands_eV": 6.39}, "ground_state": {"method": "r²SCAN", "program": "dft", "energy_above_hull_meV_per_atom": 0, "magnetic_order": "none"}, "notes_on_the_results": {"notes": ["The bands have a gap of 6.39 eV, against a gap of 6.41 eV without spin–orbit coupling.", "Within 0.3 eV of their top, the valence bands have maxima at Γ (one valley) and at Γ (one valley, 0.04 eV lower).", "The highest power factor is sought among the dopings of 10¹⁷ to 10²¹ per cm³ that give the coefficient the carriers' own sign, and leave the Fermi level within 0.5 eV of the gap. At 300, 600 and 900 K it is still rising at one of those limits."]}, "run_times": {"this_property": ["r²SCAN+SOC single point with band energies, 3 runs (13 atoms, 64 k-points): from 11 s (bands at 28 k-points) to 16 s (bands at 64 k-points) on 16 vCPUs (AMD EPYC), summing to 43 s.", "BoltzTraP2, band interpolation and Boltzmann transport (13 atoms, 8 bands, 114 irreducible k-points): 5 s on 4 vCPUs (Intel Xeon).", "BoltzTraP2, band interpolation and search for valleys (13 atoms, 8 bands, 114 irreducible k-points): 3 s on 4 vCPUs (AMD EPYC).", "Together these used 12 vCPU-minutes."]}}